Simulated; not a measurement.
{"material": "amorphous Si₅₆Ca₄₄ oxynitride with 37% N", "family": "silicate glasses and oxynitrides", "design": {"base": "Si", "second": "Ca", "second_percent": 44, "third": null, "third_percent": 0, "fourth": null, "fourth_percent": 0, "nitrogen": 37}, "nominal_atomic_percent": {"Ca": 18.99, "N": 21.03, "O": 35.8, "Si": 24.17}, "method": "One cell of this glass, which learned potentials quenched from the melt and DFT then relaxed. One cell's values scatter about the glass's. Springs kept the hot anions from pairing. So fast a quench leaves more disorder than a real glass has, and the composition may really crystallise or unmix. VASP then calculated the cells in r²SCAN+rVV10 at one k-point, without spin. A cell counts as relaxed if no force is over 0.15 eV/Å. A learned potential proposes how the ions follow a strain or a field, and directions in which it slides are pinned. That can leave one cell's modulus a fifth too high. The moduli are Voigt's averages, an upper bound. Neighbours are counted within 1.32 times the cation's usual distance to its three nearest anions, and their means are over the cations. The mean bond length averages each kind of bond's median. The formation energy is from the elements' crystals and molecules, whose runs had their own cutoff and k-meshes, with no correction. The electrons' responses are plain r²SCAN's. The spectrum is of independent electrons on a finer mesh, with the empty bands raised by HSE06's shift. Tauc's line is fitted where α is 30,000 to 200,000 per cm, and no gap is given where it ends well below the cells' lowest transitions. The index is at 633 nm, from ε∞ in a finite field, with that spectrum's dispersion.", "check_against_measurements": {"summary": "Against measurements on dense films and bulk glasses of oxides and oxynitrides, this method's mean error, and its root-mean-square error in a change, were: density 1% low and 5% (45 cases); Young's modulus 18% low and 21% (29 cases); index 1% high and 3% (34 cases); dielectric constant κ 3% low and 37% (76 cases); Tauc gap 13% low and 23% (31 cases, and 1 with no value). Over amorphous materials of all sorts, they were 1% high and 2% for 50 bond lengths, and 1% high and 13% for 53 coordination numbers. No formation energy or thermal conductivity was compared.", "properties": {"density": {"bar": "met", "least_change_taken_as_resolved": "12%"}, "Young's modulus": {"bar": "missed, with an error in a change of 21% (23% among films), against a bar of 11% and 64% for predicting no change", "least_change_taken_as_resolved": "26%"}, "refractive index": {"bar": "missed, with an error in a change of 4.1% among films, against a bar of 3.5% and 19% for predicting no change", "least_change_taken_as_resolved": "7%"}, "dielectric constant κ": {"bar": "missed, with an error in a change of 37% (45% among films), against a bar of 15% and 90% for predicting no change", "least_change_taken_as_resolved": "57%"}, "Tauc gap": {"bar": "missed, with an error in a change of 23%, against a bar of 9% and 39% for predicting no change", "least_change_taken_as_resolved": "26%"}, "mean bond length": {"bar": "missed, with an error in a change of 2.7% among films, against a bar of 2% and 22% for predicting no change", "least_change_taken_as_resolved": "4%"}, "mean coordination number": {"bar": "missed, with an error in a change of 13% (15% among films), against a bar of 10% and 69% for predicting no change", "least_change_taken_as_resolved": "17%"}}}, "atoms_in_the_cell": {"Ca": 20, "N": 22, "O": 37, "Si": 25}, "density_g_per_cm3": 2.939, "youngs_modulus_gpa": 93.256, "mean_coordination": 4.956, "mean_bond_length_angstrom": 2.096, "formation_energy_ev_per_atom": -2.475, "static_dielectric_constant": 10.394, "refractive_index": 1.808, "tauc_gap_ev": 5.031, "bulk_modulus_gpa": 79.496, "shear_modulus_gpa": 35.744, "electronic_dielectric_constant": 3.186, "hse06_gap_between_levels_at_gamma_ev": 4.042, "failures": [], "structure_from_the_learned_potential": {"cubic_cell_side_angstrom": 11.098, "positions_angstrom": {"Ca": [[8.112, 0.242, 9.227], [2.989, 9.479, 2.026], [0.832, 7.148, 4.065], [9.69, 5.11, 0.024], [10.497, 1.173, 5.025], [5.255, 10.082, 7.394], [0.486, 6.246, 7.299], [10.692, 4.212, 2.994], [3.789, 4.931, 4.004], [0.621, 10.209, 9.273], [8.31, 10.437, 2.714], [8.231, 6.898, 7.493], [5.936, 10.378, 0.25], [1.98, 9.935, 5.922], [7.188, 2.377, 4.883], [8.142, 7.701, 4.493], [3.569, 1.017, 9.1], [11.05, 1.301, 1.256], [7.211, 5.316, 3.063], [1.396, 3.579, 9.934]], "N": [[4.901, 9.032, 9.611], [5.902, 6.357, 10.676], [6.075, 6.732, 8.273], [7.546, 8.091, 1.993], [9.99, 8.493, 2.96], [3.231, 7.12, 8.581], [6.794, 2.918, 2.616], [5.308, 0.895, 4.561], [10.007, 7.765, 0.172], [6.761, 3.138, 0.112], [1.858, 8.201, 10.341], [10.176, 8.17, 8.474], [8.859, 9.04, 6.197], [5.623, 3.967, 8.875], [7.586, 8.705, 9.789], [5.098, 4.974, 1.897], [4.613, 7.819, 1.436], [0.733, 9.826, 1.142], [5.732, 7.302, 3.958], [8.063, 5.567, 5.377], [3.033, 5.757, 0.155], [8.171, 5.171, 9.254]], "O": [[0.82, 2.441, 3.173], [1.061, 5.67, 9.345], [5.766, 9.914, 2.686], [11.009, 10.545, 7.13], [10.444, 0.05, 3.019], [4.07, 9.47, 4.561], [1.359, 9.352, 3.694], [2.731, 0.866, 2.512], [3.75, 0.674, 6.778], [1.569, 0.721, 4.961], [7.774, 0.725, 0.977], [5.064, 2.92, 6.363], [9.395, 3.197, 4.792], [3.123, 3.145, 8.301], [6.575, 9.672, 5.146], [1.99, 1.68, 11.066], [5.83, 1.162, 9.498], [9.694, 4.218, 7.228], [0.43, 8.166, 6.173], [4.199, 5.257, 6.893], [7.925, 2.529, 8.737], [4.64, 7.939, 6.475], [10.256, 3.358, 9.614], [3.847, 11.056, 0.38], [9.736, 10.247, 10.136], [3.23, 2.584, 4.598], [7.247, 11.06, 7.239], [9.23, 5.972, 2.122], [8.371, 0.398, 4.872], [3.041, 6.989, 4.699], [0.642, 4.555, 0.805], [2.744, 9.986, 8.44], [10.86, 5.368, 5.2], [1.138, 7.117, 1.554], [9.338, 2.882, 1.42], [4.273, 2.504, 1.131], [1.957, 5.179, 2.903]], "Si": [[3.258, 8.724, 9.335], [10.36, 9.027, 6.977], [9.167, 7.595, 1.766], [7.889, 10.372, 5.943], [6.469, 2.656, 9.602], [4.672, 6.227, 0.797], [0.081, 9.707, 2.746], [4.396, 7.817, 4.823], [0.607, 8.286, 0.492], [2.28, 6.544, 9.892], [5.611, 3.429, 1.449], [4.261, 1.659, 5.601], [4.537, 6.718, 7.568], [6.494, 5.391, 9.367], [2.063, 1.677, 3.804], [7.805, 2.342, 1.318], [5.409, 10.411, 4.22], [1.765, 5.571, 1.363], [6.136, 7.846, 9.724], [4.438, 3.795, 7.649], [5.923, 8.109, 2.446], [9.42, 4.637, 5.596], [3.211, 1.295, 0.993], [9.298, 8.659, 9.899], [9.023, 3.814, 8.687]]}}, "structure_relaxed_by_dft": {"cubic_cell_side_angstrom": 11.074, "positions_angstrom": {"Ca": [[8.106, 0.235, 9.194], [2.988, 9.469, 2.033], [0.84, 7.143, 4.06], [9.686, 5.079, 0.038], [10.478, 1.193, 5.003], [5.25, 10.089, 7.381], [0.515, 6.253, 7.282], [10.667, 4.207, 2.996], [3.798, 4.923, 4.015], [0.64, 10.215, 9.293], [8.302, 10.413, 2.705], [8.236, 6.882, 7.495], [5.923, 10.384, 0.246], [1.986, 9.938, 5.924], [7.168, 2.362, 4.9], [8.115, 7.701, 4.483], [3.55, 1.011, 9.073], [10.983, 1.308, 1.228], [7.197, 5.289, 3.084], [1.388, 3.552, 9.887]], "N": [[4.899, 9.015, 9.59], [5.887, 6.336, 10.655], [6.072, 6.707, 8.247], [7.528, 8.08, 1.987], [9.969, 8.483, 2.952], [3.231, 7.102, 8.567], [6.768, 2.905, 2.619], [5.301, 0.901, 4.547], [9.981, 7.742, 0.172], [6.731, 3.12, 0.118], [1.849, 8.176, 10.314], [10.165, 8.146, 8.462], [8.847, 9.022, 6.188], [5.609, 3.946, 8.852], [7.575, 8.691, 9.75], [5.083, 4.963, 1.904], [4.591, 7.802, 1.431], [0.74, 9.794, 1.137], [5.72, 7.289, 3.949], [8.051, 5.593, 5.386], [3.032, 5.73, 0.156], [8.161, 5.153, 9.238]], "O": [[0.795, 2.426, 3.153], [1.043, 5.655, 9.332], [5.748, 9.896, 2.659], [10.974, 10.549, 7.146], [10.421, 0.061, 3.005], [4.059, 9.451, 4.54], [1.363, 9.347, 3.693], [2.715, 0.861, 2.502], [3.736, 0.661, 6.751], [1.566, 0.739, 4.968], [7.802, 0.728, 0.965], [5.05, 2.908, 6.343], [9.355, 3.205, 4.769], [3.108, 3.127, 8.27], [6.578, 9.658, 5.117], [1.952, 1.643, 11.016], [5.812, 1.136, 9.469], [9.679, 4.193, 7.214], [0.44, 8.171, 6.17], [4.185, 5.244, 6.873], [7.909, 2.512, 8.723], [4.628, 7.943, 6.472], [10.239, 3.33, 9.596], [3.826, 11.018, 0.365], [9.72, 10.228, 10.123], [3.216, 2.593, 4.575], [7.237, 11.071, 7.204], [9.207, 5.954, 2.123], [8.371, 0.405, 4.845], [3.032, 6.967, 4.711], [0.652, 4.502, 0.804], [2.74, 9.964, 8.422], [10.843, 5.363, 5.199], [1.12, 7.067, 1.545], [9.31, 2.918, 1.415], [4.229, 2.507, 1.093], [1.966, 5.15, 2.907]], "Si": [[3.254, 8.703, 9.323], [10.344, 9.023, 6.982], [9.145, 7.582, 1.76], [7.888, 10.359, 5.92], [6.448, 2.636, 9.587], [4.662, 6.209, 0.801], [0.086, 9.693, 2.737], [4.388, 7.803, 4.82], [0.606, 8.253, 0.492], [2.276, 6.521, 9.874], [5.578, 3.413, 1.454], [4.241, 1.655, 5.575], [4.532, 6.705, 7.551], [6.481, 5.368, 9.35], [2.049, 1.681, 3.789], [7.783, 2.349, 1.322], [5.398, 10.394, 4.199], [1.774, 5.529, 1.361], [6.125, 7.824, 9.701], [4.429, 3.783, 7.625], [5.906, 8.091, 2.433], [9.398, 4.636, 5.595], [3.181, 1.283, 0.975], [9.281, 8.637, 9.879], [9.003, 3.795, 8.669]]}}, "run_times": ["melt and quench on the learned potential PET-MAD-S 1.6 (with VASP's single points, to correct its pressure), 6 runs (95 to 104 atoms): 7,052 to 11,374 s each on 4 vCPUs (AMD EPYC).", "r²SCAN+rVV10 relaxation in VASP, 6 runs (95 to 104 atoms): 307 to 2,074 s each on 16 vCPUs (AMD EPYC, Intel Xeon).", "r²SCAN response to a field in VASP, 4 runs (95 to 104 atoms): 1,967 to 3,442 s each on 16 vCPUs (AMD EPYC).", "r²SCAN+rVV10 force constants in VASP, 4 runs (95 to 104 atoms): 496 to 1,093 s each on 16 vCPUs (AMD EPYC).", "r²SCAN+rVV10 elastic constants in VASP, 6 runs (95 to 104 atoms): 842 to 1,294 s each on 16 vCPUs (AMD EPYC, Intel Xeon).", "HSE06 levels in VASP, 4 runs (95 to 104 atoms): 167 to 222 s each on 16 vCPUs (AMD EPYC, Intel Xeon).", "r²SCAN optical spectrum in VASP, 4 runs (95 to 104 atoms): 691 to 1,163 s each on 16 vCPUs (AMD EPYC, Intel Xeon)."]}